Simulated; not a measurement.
{"formula": "Nb4NiSi", "space_group": "P4/mcc", "property": "relaxed structure and formation energy", "method": {"name": "r²SCAN", "program": "dft", "known_error": "On alloys and other crystals with few anions or none in our tests, it missed measured formation enthalpies by 0.05 eV per atom and volumes by 1.5% on average."}, "notes": ["A learned potential took the relaxation's first steps, and DFT finished it. No distortion of lower symmetry was looked for, except any that an order of spins or orbitals brings, so the crystal may be unstable against one.", "The hull is built from a list of measured and predicted phases of these elements, in the same method. Most of those were relaxed by a learned potential and then loosely by DFT, which in a few left the potential's cell as it was.", "In our tests the cohesive energies of 22 transition metals missed by 0.4 eV per atom on average, and a compound carries its elements' errors in proportion.", "The states at the Fermi level are averaged over about 0.1 eV.", "The formation energy is relative to bcc Nb, ferromagnetic fcc Ni and diamond Si.", "A real form can lie above another if it is made at high pressure or temperature. DFT can also misrank two forms, as r²SCAN puts rutile above anatase, and hcp Co above bcc."], "structure": {"cell": {"a": 6.218, "c": 4.947}, "sites": [["Nb", "8m", 0.155, 0.3364, 0], ["Ni", "2a", 0, 0, 0.25], ["Si", "2c", 0.5, 0.5, 0.25]], "relaxed_in": "r²SCAN", "before_relaxation": {"source": "a calculated one from the Materials Project", "space_group": "P4/mcc", "cell": {"a": 6.253, "c": 4.969}, "sites": [["Nb", "8m", 0.1553, 0.3369, 0], ["Ni", "2a", 0, 0, 0.25], ["Si", "2c", 0.5, 0.5, 0.25]]}}, "values": {"formation_energy_eV_per_atom": -0.397, "cohesive_energy_eV_per_atom": 6.24, "band_gap_eV": 0.0, "states_at_fermi_level_per_eV_per_atom": 0.86, "unenhanced_sommerfeld_coefficient_mJ_per_K2_per_mol_of_atoms": 2.02, "density_g_per_cm3": 7.96, "volume_Å3_per_atom": 15.94, "magnetic_order": "none", "dimensions_of_bonding": 3, "is_polar": false, "nearest_neighbours_Å": {"Ni–Ni": 2.47, "Si–Si": 2.47, "Nb–Ni": 2.61}, "neighbours": {"Nb": "2 Ni at 2.61 Å, 2 Si at 2.68 Å and 11 Nb at 2.80 to 3.36 Å", "Ni": "2 Ni at 2.47 Å and 8 Nb at 2.61 Å", "Si": "2 Si at 2.47 Å and 8 Nb at 2.68 Å"}, "lowest_mixture_of_other_formulas": [{"formula": "Nb8Ni3Si", "space_group": "C2", "share_of_atoms": 0.667, "formation_energy_eV_per_atom": -0.293, "structure_is_from": "our own calculations"}, {"formula": "Nb5Si3", "space_group": "I4/mcm", "share_of_atoms": 0.296, "formation_energy_eV_per_atom": -0.738, "structure_is_from": "the Materials Project"}, {"formula": "Nb", "share_of_atoms": 0.037}], "energy_above_that_mixture_meV_per_atom": 17}, "measured": ["The measured Debye temperature is 415 K, from the heat capacity (Ryu et al., Physical Review B, 2011).", "The measured electron–phonon coupling is about 0.6, from the heat capacity (Ryu et al., Physical Review B, 2011).", "The measured superconducting critical temperature is 7.7 K (Ryu et al., Physical Review B, 2011)."], "notes_on_the_results": {"notes": ["The crystal lies 41 meV per atom above another structure of this formula, one built by analogy with a form of Ta₄CoNi, in space group I422. That structure has a formation energy of −0.438 eV per atom and 16.0 Å³ per atom, and is listed with 6 atoms in its primitive cell. On its own mesh of k-points, that structure's gap is zero in r²SCAN.", "The relaxed crystal is itself among the listed phases, one from the Materials Project, and the Materials Project or the COD lists a sample in its space group.", "No lower state came from starting with parallel or opposed spins."]}, "run_times": {"relaxation_and_ground_state": ["r²SCAN single point, 13 runs (12 atoms): from 12 s (192 k-points, light settings) to 4.3 min (160 k-points, spin-polarised, light settings) on 4 vCPUs (Intel Xeon), summing to 17 min.", "r²SCAN single point, 6 runs (spin-polarised, light settings): from 15 s (24 atoms, 80 k-points) to 33 s (24 atoms, 96 k-points) on 16 vCPUs (AMD EPYC), summing to 2.4 min.", "r²SCAN relaxation (12 atoms, 180 k-points, 6 steps): 19 s on 16 vCPUs (AMD EPYC).", "r²SCAN single point with band energies (12 atoms, 250 k-points, bands at 138 k-points): 12 s on 16 vCPUs (AMD EPYC).", "Together these used 1.9 vCPU-hours."]}}